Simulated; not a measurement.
{"formula": "BaMg6In4", "space_group": "P-6m2", "property": "orbital make-up of the electronic states", "method": {"name": "r²SCAN, with Löwdin's projections of the states", "program": "our DFT code", "known_error": "In our tests on 61 crystals, our DFT code and VASP agreed within 0.05 eV on a centre and 1 point on a share nine times in ten, but another choice of orbitals often changes a share by 10 to 60% of itself, and typically moves a centre by 0.1 eV, or by 0.3 for an early metal's d and 0.7 for a metal's p."}, "notes": ["Our DFT code projects the states on free atoms' orbitals, made orthogonal by Löwdin's method, and our own script averages over energy, so counts and shares are approximate.", "A shell's centre is the mean energy of the middle 80% of its filled states, over all its element's atoms, and its marks are the means around their 10% and 90% points. Its count includes its share of the bonds, so a formally empty shell has one too.", "Energies are from the Fermi level, and states are counted down to −17 eV. A shell may have gaps between its marks, so its centre is a mean and needn't be a level. Weight in a distant band can pull a mark far out, and the centre too.", "Densities of states are of both spins, and are converged to about 5%, except beside narrow peaks and in dips. Those at the Fermi level are averaged over about 0.1 eV, so beside a steep edge they take in its tail.", "The rest of the states lies in shells that aren't named, such as most elements' outer s, or in no orbital, as between the atoms. Most metals' empty p shells aren't projected on, so their neighbours' counts and shares take in part of that weight.", "The empty d shell of Ba is projected on for the shares, and not for the counts.", "The d shell of Ba is wide enough to take in part of the neighbours' states, so its weight at the Fermi level can be too high.", "These states are calculated without spin–orbit coupling, which would split Ba 5p and In 5p."], "values": {"filled_shells": {"Ba 5p": {"electrons_per_atom": 6.0, "centre_eV": -14.21, "lower_mark_eV": -14.3, "upper_mark_eV": -14.1}, "In 5s": {"electrons_per_atom": 1.6, "centre_eV": -5.7, "lower_mark_eV": -7.8, "upper_mark_eV": -2.3}, "In 5p": {"electrons_per_atom": 3.4, "centre_eV": -2.16, "lower_mark_eV": -5.1, "upper_mark_eV": -0.5}}, "states_at_the_fermi_level_per_eV_per_atom": 0.29, "mean_states_per_eV_per_atom_in_ranges_from_the_fermi_level": {"−1.5 to 0 eV": 0.42, "−0.3 to 0 eV": 0.34, "0 to 0.3 eV": 0.28, "0 to 1.5 eV": 0.38}, "shares_at_the_fermi_level_percent": {"In 5p": 63, "Ba 5d": 12, "In 5s": 5, "the rest": 20}, "states_at_the_fermi_level_per_eV_per_atom_of_its_element": {"Ba 5d": 0.39, "In 5s": 0.039, "In 5p": 0.5}}, "structure": {"cell": {"a": 8.349, "c": 4.705}, "sites": [["Ba", "1a", 0, 0, 0], ["Mg", "3j", 0.5338, 0.4662, 0], ["Mg", "3k", 0.2079, 0.7921, 0.5], ["In", "1c", "1/3", "2/3", 0], ["In", "3k", 0.7975, 0.2025, 0.5]], "relaxed_in": "r²SCAN", "starting_structure": "a calculated one from the Alexandria database"}, "ground_state": {"method": "r²SCAN", "program": "our DFT code", "energy_above_hull_meV_per_atom": 9, "magnetic_order": "none"}, "notes_on_the_results": {"notes": ["Within 1.5 eV of the Fermi level the density of states, per eV and atom and averaged over about 0.1 eV, is highest (0.64) at the upper end of that range. Within 1.5 eV of the Fermi level it is lowest (0.25) at +0.40 eV."]}, "run_times": {"this_property": ["Our DFT code, r²SCAN single point with density of states, 2 runs (11 atoms, 200 k-points, 1,134-point k-mesh for the density of states): 27 to 28 s each on 16 vCPUs (AMD EPYC).", "Of these, the runs added for the analysis of the shells (methods run: r²SCAN) used 7.5 vCPU-minutes.", "Of these, the runs added for the analysis of the Fermi level (methods run: r²SCAN) used 7.2 vCPU-minutes.", "A calculation may also rest on runs that weren't added for it."]}}